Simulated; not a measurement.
{"formula": "Ba2HgO2Br2", "space_group": "C2/m", "property": "refractive index and optical absorption", "method": {"name": "r²SCAN+rVV10 by independent particles, moved to HSE06's gap, without excitons, local fields, phonons or spin–orbit coupling", "program": "dft", "known_error": "In our tests on 54 crystals with direct gaps over 1.2 eV, it missed the refractive index measured below the gap by 3% on average, while Abbe numbers were about a quarter too high, and absorption near the edge was often only half the measured."}, "notes": ["If p, d or f levels of Hg form a band edge, spin–orbit coupling mixes them, which can shrink the spread between polarisations.", "Coordinates of k are in the reciprocal axes of the conventional cell.", "The remaining notes are on the crystal's structure and ground state.", "The gap in r²SCAN+rVV10 is typically 20 to 30% too narrow, by our tests."], "caution": "Some of these results are doubtful; see the notes after them.", "structure": {"cell": {"a": 12.104, "b": 4.258, "c": 8.308, "beta": 121.99}, "sites": [["Ba", "4i", 0.192, 0, 0.7567], ["Hg", "2a", 0, 0, 0], ["O", "4i", 0.1841, 0, 0.066], ["Br", "4i", 0.4248, 0, 0.6387]], "relaxed_in": "r²SCAN+rVV10", "starting_structure": "a calculated one, made by putting other elements into a structure from the Materials Project or the Crystallography Open Database and relaxing it with the learned potential PET-OMat"}, "values": {"refractive_index_at_long_wavelengths": 1.92, "electronic_permittivity": 3.67, "refractive_index_at_589_nm": 1.96, "refractive_index_at_589_nm_by_polarisation": {"along b": 1.93, "nearly perpendicular to the ab plane": 1.94, "at 3° from a": 2.0}, "birefringence_at_long_wavelengths": 0.064, "birefringence_at_589_nm": 0.069, "abbe_number": 33, "onset_of_direct_absorption_at_1_per_μm_eV": 5.22, "onset_above_band_gap_eV": 0.24, "onset_of_direct_absorption_at_10_per_μm_eV": 5.59, "direct_absorption_at_589_nm_per_μm": 0, "efficiency_of_an_ideal_solar_cell_0.5_μm_thick_by_direct_absorption_percent": 0.0}, "ground_state": {"method": "r²SCAN+rVV10", "program": "dft", "energy_above_hull_meV_per_atom": 0, "magnetic_order": "none"}, "notes_on_the_results": {"notes": ["Every transition is moved up by 0.92 eV, which makes the least direct gap 5.21 eV, as in HSE06. The band gap in HSE06 is 4.97 eV, and without phonons nothing is absorbed between the two.", "The transition across r²SCAN+rVV10's least direct gap, at a point near k = (0.14, 0, −0.09), is allowed: its Kane energy 2|p|²/m is 1.18 eV, as a mean over polarisations.", "Some polarisation reaches 1 per μm at 5.21 eV, and at 5.44 eV all of them do, a spread of 0.23 eV. The first polarisation lies at 7° from c and the last at 47° from a, 82° apart.", "Up to 12 eV, the mean ε₂, smoothed by 0.1 eV, has peaks of 1.3 at 5.8 eV and 7.6 at 7.4 eV.", "Spin–orbit coupling, which is left out, narrows the least direct gap by 0.07 eV, and may move the onsets by as much.", "The onsets share the error of HSE06's gap. In our tests on crystals other than halides to which it gave 4 to 6 eV, HSE06 missed 14 measured band gaps by 0.4 eV on average, nearly always too narrow, and 28 edges of absorption by as much, either way."]}, "run_times": {"this_property": ["HSE06 single point with band energies (7 atoms, 36 k-points, bands at 5 k-points): 15 s on 16 vCPUs (Intel Xeon).", "r²SCAN+rVV10 single point with independent-particle optics (7 atoms, 108 k-points, 77 bands, k·p interpolation between the k-points): 66 s on 4 vCPUs (Intel Xeon).", "r²SCAN+rVV10 single point with independent-particle optics (7 atoms, 108 k-points, 1 k-point for the optics, 27 empty bands): 28 s on 4 vCPUs (Intel Xeon).", "Together these used 10 vCPU-minutes."]}}